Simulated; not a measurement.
{"reaction": "La(iPrCp)3 → La(iPrCp)2 + iPrCp", "what": "Loss of iPrCp from tris(isopropylcyclopentadienyl)lanthanum as a radical, in the gas", "ligands": {"iPrCp": "isopropylcyclopentadienyl"}, "about": "Each species is calculated as one uncharged molecule in vacuum, in its lowest form found, whatever its form in a real solid, liquid or vapour. Molecules are chosen to fill series, and some have never been made.", "series": ["Loss of iPrCp from M(iPrCp)3 as a radical, in the gas", "Loss of X from LaX3 as a radical, in the gas"], "method": {"program": "The DFT code, in Gaussian basis sets, with all electrons and scalar relativity (X2C).", "structures": "Shapes, conformers and spins were searched with the learned potential OrbMol-v2. The lowest few of each spin were then relaxed in PBE0-D3(BJ), which also gave the harmonic vibrations. That used x2c-TZVPPall on C and H, and the energies' basis on other atoms.", "energies": "Single points on those structures, each with a search for lower electronic states, in x2c-TZVPPall (quadruple zeta from K on) with added diffuse functions, and with no counterpoise correction. Open shells are unrestricted, and so is a singlet where that lowers it. Each species has the spin that is lowest in ωB97M-V, which is the main method. ωB97M(2) is a double hybrid. Its second-order term can fail badly for a partly filled d shell, above all in the first row.", "thermal_terms": "An ideal gas at 1 bar, of rigid rotors with PBE0-D3(BJ)'s unscaled harmonic vibrations. The entropy of modes under about 100 cm⁻¹ is damped by Grimme's formula. Only one conformer counts, so entropies and free energies of floppy molecules are rough. All the methods share these terms, and the spin–orbit shift.", "charges_and_bond_orders": "Intrinsic charges and spin populations come from the DFT code's own form of intrinsic atomic orbitals, and bond orders are Wiberg–Mayer indices in similar orbitals.", "spin_orbit_coupling": "Its shift is that of self-consistent two-component PBE0, in a triple-zeta basis with spin–orbit core potentials on heavy atoms. A light degenerate radical has its first-order lowering instead, and a free F, Cl or Br atom has its hydride's shift plus that lowering (an atom's from the DFT code's built-in PBE atom)."}, "check_against_measurements": "This reaction counts as unchecked, as the check had too few cases like it. On 30 measured transition metals' bond enthalpies (nearly all to F, Cl or methyl, and none of them to Zr or Hf), ωB97M-V is off by a mean of 18 kJ/mol (4.8%), and passes the marks that were set beforehand.", "check_of_the_search": "Of 139 random reactions that were searched again, with 2.5 times the effort and other random starts, 0 of 263 species and 2 of 32 saddles came out over 4 kJ/mol lower. The largest fall in a barrier was 41 kJ/mol (13%). The reaction enthalpies moved by a mean of 0.1 kJ/mol (0.04%). That leaves out 1 whose repeat hadn't ended.", "products_less_reactants": {"enthalpy_at_298_K_kJ_per_mol": {"ωB97M-V": 439.9, "PBE0-D3(BJ)": 406.8, "r²SCAN-D4": 397.7, "ωB97M(2)": 434.2}, "agreement": "The 4 values agree on its sign. They span 42 kJ/mol, or 10% of ωB97M-V's.", "its_parts_kJ_per_mol": {"ωB97M-V electronic energy": 451.2, "spin–orbit shift": -0.3, "PBE0-D3(BJ) zero-point energy": -11.3, "heating to 298 K": 0.3}, "PBE0-D3(BJ)_entropy_at_298_K_J_per_mol_K": 221, "ωB97M-V_Gibbs_energy_at_1_bar_kJ_per_mol": {"298 K": 374, "500 K": 327, "700 K": 280}, "D3(BJ)_dispersion's_part_of_PBE0's_value_kJ_per_mol": 40.0}, "the_broken_bond_in_PBE0-D3(BJ)": {"ligand": "iPrCp", "binds": "by 5 of its 5 possible donor atoms", "distances_Å": {"La–C": [2.791, 2.793, 2.83, 2.839, 2.87]}, "sum_of_those_bonds'_orders": 1.04, "ligand's_intrinsic_charge_e": -0.37, "ligand's_Bader_charge_e": -0.62, "electronic_energy_to_part_the_unrelaxed_fragments_kJ_per_mol": 465, "their_relaxation_afterwards_kJ_per_mol": {"the rest": -29, "the ligand": -18}}, "ceilings_on_the_rate": {"method": "A rough ceiling, as no path was searched: the equilibrium constant, times the rate at which the two products would rejoin if every collision of hard spheres 5 Å across did so, and at most kT/h. A barrier to rejoining, a change of spin or the need to line up makes the real rate lower, perhaps by powers of ten. It's the forward rate alone, in the high-pressure limit, so a small molecule at a reactor's pressure can be far slower, and a surface far faster. The rates aren't checked against measurements, and an error of 10 kJ/mol changes one 8-fold at 300 °C. The methods share their entropies, whose error can be tenfold too, and isn't in the spread.", "200 °C": {"log10_of_the_rate_per_s": {"ωB97M-V": -27.1, "PBE0-D3(BJ)": -23.5, "r²SCAN-D4": -22.5, "ωB97M(2)": -26.5}, "spread_across_methods_in_powers_of_ten": 4.7, "in_ωB97M-V": {"set_by": "the products' parting", "ΔH_kJ_per_mol": 438, "log10_of_the_prefactor_of_exp(−ΔH/RT)_per_s": 21.3}}, "300 °C": {"log10_of_the_rate_per_s": {"ωB97M-V": -18.6, "PBE0-D3(BJ)": -15.6, "r²SCAN-D4": -14.8, "ωB97M(2)": -18.1}, "spread_across_methods_in_powers_of_ten": 3.8, "in_ωB97M-V": {"set_by": "the products' parting", "ΔH_kJ_per_mol": 437, "log10_of_the_prefactor_of_exp(−ΔH/RT)_per_s": 21.2}}, "400 °C": {"log10_of_the_rate_per_s": {"ωB97M-V": -12.6, "PBE0-D3(BJ)": -10.1, "r²SCAN-D4": -9.4, "ωB97M(2)": -12.2}, "spread_across_methods_in_powers_of_ten": 3.3, "in_ωB97M-V": {"set_by": "the products' parting", "ΔH_kJ_per_mol": 436, "log10_of_the_prefactor_of_exp(−ΔH/RT)_per_s": 21.2}}}, "species": [{"species": "La(iPrCp)3", "name": "tris(isopropylcyclopentadienyl)lanthanum", "formula": "C24H33La", "spin": "singlet", "starts_relaxed": {"by the learned potential": 48, "by DFT, until clearly higher": 2}, "in_PBE0-D3(BJ)": {"bonds_to_the_centre": [{"ligand": "iPrCp", "count": 2, "binds": "by 5 of its 5 possible donor atoms", "distances_Å": {"La–C": [2.804, 2.811, 2.815, 2.819, 2.827]}, "sum_of_those_bonds'_orders": 1.04, "ligand's_intrinsic_charge_e": -0.35}, {"ligand": "iPrCp", "count": 1, "binds": "by 5 of its 5 possible donor atoms", "distances_Å": {"La–C": [2.791, 2.793, 2.83, 2.839, 2.87]}, "sum_of_those_bonds'_orders": 1.04, "ligand's_intrinsic_charge_e": -0.37}], "angles_degrees": {"iPrCp–La–iPrCp": [119, 120]}, "centre's_charge_e": {"intrinsic": 1.09, "Bader": 1.86}, "dipole_moment_D": 1.25, "highest_filled_level_eV": -5.75, "orbital_gap_eV": 4.95, "zero_point_energy_kJ_per_mol": 1322.6, "entropy_at_298_K_J_per_mol_K": 730, "strongest_harmonic_infrared_bands_[cm⁻¹,km/mol]": [[779, 399], [3039, 95], [3110, 68], [3118, 160], [3131, 53]], "atoms_Å": "La 0.000 0.000 0.000; C -0.233 2.168 1.763; C 0.339 1.145 2.553; C -0.385 0.378 3.626; C 0.561 -0.342 4.573; C -1.363 -0.612 2.997; C 1.654 0.945 2.089; C 1.887 1.827 1.014; C 0.720 2.591 0.819; H -1.232 2.565 1.879; H -0.970 1.097 4.210; H 1.137 -1.105 4.043; H 1.267 0.352 5.031; H 0.007 -0.844 5.369; H -0.816 -1.389 2.447; H -1.959 -1.138 3.747; H -2.064 -0.113 2.320; H 2.366 0.237 2.485; H 2.814 1.929 0.469; H 0.587 3.375 0.088; C 1.666 -2.163 0.745; C 0.525 -2.813 0.221; C -0.365 -3.755 0.982; C -1.835 -3.629 0.605; C 0.111 -5.195 0.793; C 0.492 -2.543 -1.163; C 1.601 -1.736 -1.487; C 2.333 -1.506 -0.305; H 1.984 -2.200 1.777; H -0.265 -3.517 2.047; H -2.445 -4.325 1.183; H -2.220 -2.622 0.782; H -1.986 -3.858 -0.453; H 1.157 -5.301 1.081; H -0.486 -5.887 1.393; H 0.023 -5.489 -0.256; H -0.249 -2.900 -1.862; H 1.857 -1.376 -2.474; H 3.243 -0.929 -0.220; C -2.025 1.684 -1.046; C -1.180 1.402 -2.137; C -0.320 2.391 -2.873; C -0.901 2.701 -4.250; C 1.125 1.920 -2.995; C -1.349 0.033 -2.453; C -2.282 -0.519 -1.559; C -2.695 0.502 -0.678; H -2.129 2.650 -0.574; H -0.325 3.319 -2.290; H -0.909 1.802 -4.872; H -0.309 3.462 -4.764; H -1.928 3.058 -4.169; H 1.588 1.769 -2.014; H 1.184 0.979 -3.546; H 1.736 2.654 -3.525; H -0.856 -0.499 -3.254; H -2.629 -1.542 -1.554; H -3.428 0.405 0.111"}}, {"species": "La(iPrCp)2", "name": "bis(isopropylcyclopentadienyl)lanthanum", "formula": "C16H22La", "spin": "doublet", "⟨S²⟩_in_ωB97M-V": 0.751, "starts_relaxed": {"by the learned potential": 32, "by DFT, until clearly higher": 3}, "in_PBE0-D3(BJ)": {"bonds_to_the_centre": [{"ligand": "iPrCp", "count": 2, "binds": "by 5 of its 5 possible donor atoms", "distances_Å": {"La–C": [2.758, 2.762, 2.766, 2.773, 2.786]}, "sum_of_those_bonds'_orders": 1.23, "ligand's_intrinsic_charge_e": -0.36}], "angles_degrees": {"iPrCp–La–iPrCp": [131]}, "centre's_charge_e": {"intrinsic": 0.71, "Bader": 1.34}, "centre's_intrinsic_spin_population": 0.94, "dipole_moment_D": 2.04, "highest_filled_level_eV": -3.1, "orbital_gap_eV": 1.89, "zero_point_energy_kJ_per_mol": 880.4, "entropy_at_298_K_J_per_mol_K": 574, "strongest_harmonic_infrared_bands_[cm⁻¹,km/mol]": [[761, 129], [1055, 58], [3040, 118], [3113, 65], [3120, 99]], "atoms_Å": "La 0.000 0.000 0.000; C -1.787 0.103 2.119; C -1.940 1.350 1.475; C -1.677 2.713 2.054; C -2.981 3.324 2.566; C -0.627 2.697 3.154; C -2.526 1.098 0.213; C -2.750 -0.286 0.081; C -2.282 -0.904 1.258; H -1.389 -0.051 3.111; H -1.313 3.355 1.244; H -3.391 2.717 3.377; H -3.731 3.372 1.775; H -2.815 4.335 2.946; H 0.308 2.247 2.812; H -0.416 3.711 3.500; H -0.976 2.123 4.015; H -2.789 1.853 -0.515; H -3.207 -0.777 -0.766; H -2.325 -1.962 1.482; C 1.263 2.451 -0.170; C 0.636 2.306 -1.429; C -0.433 3.210 -1.976; C 0.188 4.518 -2.466; C -1.250 2.561 -3.083; C 1.296 1.257 -2.104; C 2.326 0.769 -1.266; C 2.312 1.517 -0.071; H 0.998 3.185 0.579; H -1.112 3.461 -1.153; H -0.583 5.206 -2.822; H 0.747 5.011 -1.669; H 0.880 4.325 -3.289; H -0.626 2.356 -3.956; H -1.688 1.614 -2.759; H -2.056 3.222 -3.406; H 1.074 0.908 -3.102; H 3.024 -0.019 -1.515; H 2.985 1.406 0.766"}}, {"species": "iPrCp", "name": "isopropylcyclopentadienyl radical", "formula": "C8H11", "smiles": "CC(C)C1=CC=C[CH]1", "spin": "doublet", "⟨S²⟩_in_ωB97M-V": 0.766}], "run_times": ["search over shapes, conformers and spins, with the learned potential OrbMol-v2, 3 runs (19 to 58 atoms): 40 to 991 s each on 4 vCPUs (AMD EPYC).", "PBE0-D3(BJ) relaxations and vibrations, in the DFT code (58 atoms): 1,381 s on 32 vCPUs (AMD EPYC).", "single points in four functionals, with PBE0's charges and bond orders, in the DFT code (58 atoms): 536 s on 32 vCPUs (AMD EPYC).", "PBE0-D3(BJ) relaxations and vibrations, in the DFT code (39 atoms): 6,442 s on 16 vCPUs (AMD EPYC).", "single points in four functionals, with PBE0's charges and bond orders, in the DFT code (39 atoms): 1,757 s on 16 vCPUs (AMD EPYC).", "PBE0-D3(BJ) relaxations and vibrations, in the DFT code (19 atoms): 66 s on 8 vCPUs (AMD EPYC).", "single points in four functionals, with PBE0's charges and bond orders, in the DFT code (19 atoms): 61 s on 8 vCPUs (AMD EPYC).", "PBE0 single points without and with spin–orbit coupling, in the DFT code (58 atoms): 45 s on 32 vCPUs (AMD EPYC).", "PBE0 single points without and with spin–orbit coupling, in the DFT code (39 atoms): 353 s on 16 vCPUs (AMD EPYC).", "PBE0 single points without and with spin–orbit coupling, in the DFT code (19 atoms): 45 s on 4 vCPUs (AMD EPYC).", "PBE0-D3(BJ) single points of the two unrelaxed fragments, in the DFT code (39 atoms): 90 s on 16 vCPUs (AMD EPYC)."]}